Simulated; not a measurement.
{"formula": "CuAl2", "space_group": "Fm-3m", "property": "surface energy and work function", "of": {"face": "(1 0 0)", "termination": "half a plane of Cu, with 2 Al at 1.43 Å beneath it as cut"}, "method": {"name": "r²SCAN on a slab", "program": "dft", "known_error": "In our r²SCAN tests, work functions were 0.2 eV too low on average and up to 0.7 (37 faces of 16 crystals), and five elements' mean surface energies within 21% of measurement; compounds' are untested."}, "notes": ["The surface stress is rough: in our test on one face of a metal, it went from 0.8 to 1.9 N/m with the mesh and the thickness.", "The cut leaves half of one plane on each side, and a face that ends in a whole plane can have very different values.", "The cut breaks 24.3 Cu–Al (2.48 Å) and 12.2 Al–Al (2.87 Å) bonds per nm², for the two new faces together.", "The slab is bare and stoichiometric. A learned potential (PET-OMat) chose its cut and starting positions, from which r²SCAN relaxed it. A reconstruction may have been missed, and no other thickness was tried."], "caution": "The crystal's structure or ground state is in some doubt; see the notes after the results.", "structure": {"cell": {"a": 5.735}, "sites": [["Cu", "4a", 0, 0, 0], ["Al", "8c", 0.25, 0.25, 0.25]], "relaxed_in": "r²SCAN", "starting_structure": "a calculated one from the Materials Project", "slab": {"atoms": 30, "thickness_A": 14.3, "surface_cell": {"a": 5.73, "b": 5.73, "gamma": 90.0}}}, "values": {"surface_energy_J_per_m2": 1.73, "work_function_eV": 4.25, "tensile_surface_stress_averaged_over_directions_N_per_m": 0.3, "outer_atoms_move_out_from_slab_middle_A": {"Cu": -0.21}}, "ground_state": {"method": "r²SCAN", "program": "dft", "energy_above_hull_meV_per_atom": 0, "magnetic_order": "none"}, "notes_on_the_results": {"notes": ["Another cut of this face gives 1.76 J/m², as the mean of its two sides.", "The remaining notes are on the crystal's structure and ground state.", "Learned potentials relaxed some other structures of this formula and put them higher, and DFT didn't calculate them, so one may still be lower."]}, "run_times": {"this_property": ["The learned potential PET-OMat, first guess at the structure, which DFT may not use (3 atoms): 8 s on 4 vCPUs (Intel Xeon).", "The learned potential PET-OMat, screening and relaxations of candidate slabs, 3 runs (at most 112 atoms): from 35 s (1 face) to 74 s (7 faces) on 16 vCPUs (AMD EPYC), summing to 2.4 min.", "r²SCAN relaxation in a fixed cell, 4 runs (cell with vacuum): from 8 s (15 atoms, 81 k-points, 4 steps) to 28 s (30 atoms, 49 k-points, 4 steps) on 16 vCPUs (AMD EPYC), summing to 69 s.", "r²SCAN single point, 6 runs: from 19 s (3 atoms, 4,508 k-points) to 59 s (3 atoms, 4,480 k-points) on 4 vCPUs, summing to 3.8 min.", "r²SCAN single point, 2 runs (cell with vacuum): 23 s (24 atoms, 140 k-points) and 41 s (30 atoms, 100 k-points) on 16 vCPUs (AMD EPYC).", "Together these used 90 vCPU-minutes.", "These runs were for 4 cuts of its faces together."]}}